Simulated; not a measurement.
{"formula": "Zr2Ti5NbCo2", "space_group": "P4/mbm", "property": "orbital make-up of the electronic states", "method": {"name": "r²SCAN, with Löwdin's projections of the states", "program": "our DFT code", "known_error": "In our tests on 61 crystals, our DFT code and VASP agreed within 0.05 eV on a centre and 1 point on a share nine times in ten, but another choice of orbitals often changes a share by 10 to 60% of itself, and typically moves a centre by 0.1 eV, or by 0.3 for an early metal's d and 0.7 for a metal's p."}, "notes": ["Our DFT code projects the states on free atoms' orbitals, made orthogonal by Löwdin's method, and our own script averages over energy, so counts and shares are approximate.", "A shell's centre is the mean energy of the middle 80% of its filled states, over all its element's atoms, and its marks are the means around their 10% and 90% points. Its count includes its share of the bonds, so a formally empty shell has one too.", "Energies are from the Fermi level, and states are counted down to −12 eV, or −17 for Zr 4d, Ti 3d and Nb 4d. A shell may have gaps between its marks, so its centre is a mean and needn't be a level. Weight in a distant band can pull a mark far out, and the centre too.", "Densities of states are of both spins, and are converged to about 5%, except beside narrow peaks and in dips. Those at the Fermi level are averaged over about 0.1 eV, so beside a steep edge they take in its tail.", "The rest of the states lies in shells that aren't named, such as most elements' outer s, or in no orbital, as between the atoms. Most metals' empty p shells aren't projected on, so their neighbours' counts and shares take in part of that weight.", "The remaining notes are on the crystal's structure and ground state.", "r²SCAN puts the magnetic metals Cr, Fe and Co too low in energy beside many of their compounds, so one that has been made can seem unstable, most of all where that element is among its competing phases."], "structure": {"cell": {"a": 10.544, "c": 3.063}, "sites": [["Zr", "4g", 0.1772, 0.6772, 0], ["Ti", "2c", 0, 0.5, 0.5], ["Ti", "8j", 0.0621, 0.2109, 0.5], ["Nb", "2a", 0, 0, 0], ["Co", "4g", 0.3753, 0.8753, 0]], "relaxed_in": "r²SCAN", "starting_structure": "a calculated one from the Alexandria database"}, "values": {"filled_shells": {"Zr 4d": {"electrons_per_atom": 3.2, "centre_eV": -1.46, "lower_mark_eV": -3.2, "upper_mark_eV": -0.3}, "Ti 3d": {"electrons_per_atom": 2.9, "centre_eV": -1.54, "lower_mark_eV": -3.1, "upper_mark_eV": -0.3}, "Nb 4d": {"electrons_per_atom": 4.6, "centre_eV": -1.45, "lower_mark_eV": -2.9, "upper_mark_eV": -0.4}, "Co 3d": {"electrons_per_atom": 7.9, "centre_eV": -2.23, "lower_mark_eV": -3.1, "upper_mark_eV": -1.0}}, "states_at_the_fermi_level_per_eV_per_atom": 1.11, "mean_states_per_eV_per_atom_in_ranges_from_the_fermi_level": {"−1.5 to 0 eV": 1.21, "−0.3 to 0 eV": 1.09, "0 to 0.3 eV": 1.09, "0 to 1.5 eV": 1.05}, "shares_at_the_fermi_level_percent": {"Ti 3d": 47, "Zr 4d": 18, "Nb 4d": 10, "Co 3d": 10, "the rest": 16}, "states_at_the_fermi_level_per_eV_per_atom_of_its_element": {"Zr 4d": 0.98, "Ti 3d": 1.05, "Nb 4d": 1.11, "Co 3d": 0.53}}, "ground_state": {"method": "r²SCAN", "program": "our DFT code", "energy_above_hull_meV_per_atom": 72, "magnetic_order": "none"}, "notes_on_the_results": {"notes": ["Within 1.5 eV of the Fermi level the density of states, per eV and atom and averaged over about 0.1 eV, is highest (1.57) at the upper end of that range. Within 1.5 eV of the Fermi level it is lowest (0.77) at +0.80 eV."]}, "run_times": {"this_property": ["Our DFT code, r²SCAN single point with density of states (20 atoms, 192 k-points, 1,029-point k-mesh for the density of states): 1.9 min on 16 vCPUs (Intel Xeon)."]}}